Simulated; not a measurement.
{"formula": "Dy(IO3)3", "space_group": "P2_1/c", "property": "orbital make-up of the electronic states", "method": {"name": "r²SCAN, with Löwdin's projections of the states", "program": "our DFT code", "known_error": "In our tests on 61 crystals, our DFT code and VASP agreed within 0.05 eV on a centre and 1 point on a share nine times in ten, but another choice of orbitals often changes a share by 10 to 60% of itself, and typically moves a centre by 0.1 eV, or by 0.3 for an early metal's d and 0.7 for a metal's p."}, "notes": ["Our DFT code projects the states on free atoms' orbitals, made orthogonal by Löwdin's method, and our own script averages over energy, so counts and shares are approximate.", "A shell's centre is the mean energy of the middle 80% of its filled states, over all its element's atoms, and its marks are the means around their 10% and 90% points. Its count includes its share of the bonds, so a formally empty shell has one too.", "What a shell has below the lowest energy that is counted, as in the 2s bands of N, O and F, is left out, so its count can be short.", "Energies are from the valence-band top, and states are counted down to −12 eV. A shell may have gaps between its marks, so its centre is a mean and needn't be a level. Weight in a distant band can pull a mark far out, and the centre too.", "The shares of the highest filled and the lowest empty state are means over any states that are degenerate with them. Those within 0.3 eV can differ, since a flatter band nearby can outweigh that state.", "The rest of the states lies in shells that aren't named, such as most elements' outer s, or in no orbital, as between the atoms. Most metals' empty p shells aren't projected on, so their neighbours' counts and shares take in part of that weight.", "The d shell of Dy is wide enough to take in part of the neighbours' states, so its weight in the filled states can be too high.", "These states are calculated without spin–orbit coupling, which would split I 5p.", "The remaining notes are on the crystal's structure and ground state.", "Dy is calculated as trivalent, with its 4f electrons held in the core, so their moment and levels are left out. Its PAW file is pslibrary's, regenerated with an added f projector that was set by agreement with VASP.", "The gap in r²SCAN is usually too narrow, but the 4f levels that are left out, above all Pr's and Tb's, can really lie inside a wide gap, and make the real one narrower still.", "The ground state's values with spin–orbit coupling are our DFT code's without it, plus the changes that VASP finds in r²SCAN, since our DFT code can't add it with our PAW files that hold 4f electrons in the core."], "structure": {"cell": {"a": 8.718, "b": 6.03, "c": 16.512, "beta": 114.62}, "sites": [["Dy", "4e", 0.1471, 0.211, 0.1038], ["I", "4e", 0.0763, 0.1861, 0.3572], ["I", "4e", 0.3555, 0.6488, 0.521], ["I", "4e", 0.4185, 0.5988, 0.8012], ["O", "4e", 0.0567, 0.0573, 0.6863], ["O", "4e", 0.0914, 0.607, 0.6689], ["O", "4e", 0.1212, 0.1272, 0.472], ["O", "4e", 0.1272, 0.6253, 0.4884], ["O", "4e", 0.3442, 0.5868, 0.889], ["O", "4e", 0.3422, 0.1741, 0.2558], ["O", "4e", 0.3529, 0.0668, 0.9415], ["O", "4e", 0.3628, 0.0134, 0.6368], ["O", "4e", 0.3934, 0.0256, 0.1179]], "relaxed_in": "r²SCAN", "starting_structure": "a calculated one from the Materials Project"}, "values": {"filled_shells": {"Dy 5d": {"electrons_per_atom": 1.1, "centre_eV": -3.15, "lower_mark_eV": -6.6, "upper_mark_eV": -1.0}, "I 5p": {"electrons_per_atom": 2.2, "centre_eV": -4.91, "lower_mark_eV": -7.0, "upper_mark_eV": -2.1}, "O 2p": {"electrons_per_atom": 4.9, "centre_eV": -2.14, "lower_mark_eV": -5.4, "upper_mark_eV": -0.5}}, "shares_within_0.3_eV_of_the_valence_band_top_percent": {"O 2p": 86, "I 5p": 5, "Dy 5d": 1, "the rest": 8}, "shares_within_0.3_eV_of_the_conduction_band_bottom_percent": {"I 5p": 54, "O 2p": 26, "Dy 5d": 5, "the rest": 15}, "shares_of_the_highest_filled_state_percent": {"O 2p": 87, "I 5p": 6, "the rest": 7}, "shares_of_the_lowest_empty_state_percent": {"I 5p": 54, "O 2p": 25, "Dy 5d": 6, "the rest": 15}}, "ground_state": {"method": "r²SCAN", "program": "our DFT code", "energy_above_hull_meV_per_atom": 0, "magnetic_order_without_4f_moments": "none"}, "run_times": {"this_property": ["Our DFT code, r²SCAN single point with density of states (52 atoms, 36 k-points, 252-point k-mesh for the density of states): 3.0 min on 16 vCPUs (AMD EPYC)."]}}